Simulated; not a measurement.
{"formula": "CaCuMgF6", "space_group": "C2/c", "property": "Bader charges", "method": {"name": "r²SCAN+U (U = 3 eV on Cu), with Bader's analysis of the density", "program": "our DFT code", "known_error": "In our tests on over 100 crystals, our DFT code's and VASP's mean charges of an element differed by 0.01 e in the median, and by about 0.3 e at most, in perchlorates, where our DFT code's match a calculation with all the electrons."}, "notes": ["A Bader charge is not an oxidation state: in a salt it's usually smaller, and in an alloy it also counts how the atoms share the space.", "Our own script averages the atoms' charges, and gives any maximum of the density on a bond between two like atoms of a non-metal or metalloid to those atoms.", "The remaining notes are on the crystal's structure and ground state.", "In our tests on five chlorides and bromides, the gap in r²SCAN with a U was up to 1.5 eV too narrow. We have tested no fluoride, whose gap may be several eV too narrow.", "r²SCAN+U can choose the wrong magnetic order, or give one to a crystal that really has none.", "With a U, an order of the d orbitals can distort a crystal far more than it really does."], "caution": "The crystal's structure or ground state is in some doubt; see the notes after the results.", "values": {"mean_charges_e": {"Ca": 1.71, "Cu": 1.45, "Mg": 1.79, "F": -0.83}, "mean_basin_volumes_Å3": {"Ca": 12.0, "Cu": 8.7, "Mg": 4.4, "F": 14.8}}, "structure": {"cell": {"a": 5.108, "b": 9.158, "c": 9.752, "beta": 91.2}, "sites": [["Ca", "4a", 0, 0, 0], ["Cu", "4e", 0, 0.3341, 0.25], ["Mg", "4e", 0, 0.6648, 0.25], ["F", "8f", 0.1496, 0.4918, 0.6379], ["F", "8f", 0.1825, 0.1758, 0.134], ["F", "8f", 0.1824, 0.1759, 0.6442]], "relaxed_in": "r²SCAN+U (U = 3 eV on Cu)", "starting_structure": "a calculated one from the Alexandria database"}, "ground_state": {"method": "r²SCAN+U", "program": "our DFT code", "energy_above_hull_meV_per_atom": 46, "magnetic_order": "ferromagnetic", "kind_of_order_is_decided_in_this_method": false}, "notes_on_the_results": {"notes": ["The remaining notes are on the crystal's structure and ground state.", "The crystal's relaxation began in space group P-31c with 18 atoms in the primitive cell, and didn't keep that symmetry.", "The magnetic order is undecided, since the lowest states are too close to rank with confidence.", "The gap depends on the order: in r²SCAN+U and on the same k-points, another state, with opposed spins and no net moment, has a gap that is 0.05 eV wider."]}, "run_times": {"this_property": ["Our DFT code, r²SCAN+U single point with Bader charges (18 atoms, 160 k-points, spin-polarised): 42 s on 16 vCPUs (AMD EPYC)."]}}